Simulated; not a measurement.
{"formula": "Ca5Ge2P6", "space_group": "Pbam", "property": "band gap", "method": {"name": "HSE06, without phonons or spin–orbit coupling, but for the values that name the coupling", "program": "dft"}, "notes": ["HSE06's band edges were sought on its k-mesh, at points where the ground state's bands lie at or near their edges, and where its own levels pointed to a narrower gap. So a place that symmetry doesn't fix is usually taken from those bands, and is only rough.", "The change that spin–orbit coupling makes to the gap is from HSE06 made self-consistent with it.", "Coordinates of k are in the reciprocal axes of the conventional cell."], "structure": {"cell": {"a": 10.996, "b": 13.564, "c": 3.9}, "sites": [["Ca", "2a", 0, 0, 0], ["Ca", "4g", 0.071, 0.2481, 0], ["Ca", "4g", 0.161, 0.5073, 0], ["Ge", "4h", 0.1786, 0.7174, 0.5], ["P", "4g", 0.1822, 0.8263, 0], ["P", "4h", 0.0123, 0.6135, 0.5], ["P", "4h", 0.1587, 0.1009, 0.5]], "relaxed_in": "r²SCAN", "starting_structure": "a calculated one from the Alexandria database"}, "values": {"band_gap_eV": 0.46, "gap_type": "indirect", "valence_top_at": "zone-boundary point k = (0.5, 0.5, 0)", "conduction_bottom_at": "Γ", "least_direct_gap_eV": 0.59, "least_direct_gap_at": "near k = (0.11, 0, 0)", "band_gap_with_spin_orbit_eV": 0.46, "least_direct_gap_with_spin_orbit_eV": 0.59}, "ground_state": {"method": "r²SCAN", "program": "dft", "energy_above_hull_meV_per_atom": 49, "band_gap_eV": 0.1, "magnetic_order": "none"}, "notes_on_the_results": {"on_the_method": {"known_error": "In our tests on 27 semiconductors to which it gave under 1 eV, HSE06 missed the measured gap by 0.2 eV on average."}}, "run_times": {"this_property": ["HSE06 single point with band energies, 3 runs (26 atoms, 32 k-points): from 3.6 min (bands at 8 k-points) to 4.0 min (bands at 7 k-points) on 32 vCPUs (AMD EPYC), summing to 11 min.", "HSE06 single point with band energies, 3 runs (26 atoms, 6 k-points): from 83 s (bands at 2 k-points) to 2.4 min (bands at 7 k-points) on 16 vCPUs (AMD EPYC), summing to 6.0 min.", "r²SCAN+SOC single point with band energies (26 atoms, 24 k-points, with a search for the band edges): 13 min on 16 vCPUs (AMD EPYC).", "HSE06+SOC single point with band energies, 3 runs (26 atoms, 6 k-points): from 7.0 min (bands at 2 k-points) to 10 min (bands at 6 k-points) on 32 vCPUs (AMD EPYC), summing to 25 min.", "Together these used 24 vCPU-hours."]}}